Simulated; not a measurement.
{"formula": "RbCl", "space_group": "Fm-3m", "property": "lattice thermal conductivity", "of": {"temperature_K": 300}, "method": {"name": "the phonons' Boltzmann equation with three-phonon, four-phonon and isotope scattering, and wave-like tunnelling between branches, on forces from r²SCAN+rVV10", "program": "The DFT code, phono3py 4.13 and FourPhonon 1.3, with our own scripts for the force constants", "known_error": "In our tests near 300 K, some in PBEsol, crystals that were too anharmonic for this method or had imaginary modes came out at 0.3 to 4 times the measured value."}, "notes": ["Wavevectors q are in the reciprocal axes of the conventional cell.", "The remaining notes are on the crystal's structure and ground state.", "The gap of a halide in r²SCAN+rVV10 is typically 25 to 35% too narrow, by our tests."], "caution": "Some of these results are doubtful; see the notes after them.", "structure": {"cell": {"a": 6.547}, "sites": [["Rb", "4a", 0, 0, 0], ["Cl", "4b", 0.5, 0.5, 0.5]], "relaxed_in": "r²SCAN+rVV10", "starting_structure": "a measured one from the Crystallography Open Database"}, "values": {"conductivity_W_per_m_K": null}, "measured": ["The measured thermal conductivity of the lattice is 2.8 W/(m K), at 300 K (quoted by Toher et al., arXiv:1407.7789, 2014).", "Defects scatter too, so a real sample's value tends to lie below a perfect crystal's."], "ground_state": {"method": "r²SCAN+rVV10", "program": "dft", "energy_above_hull_meV_per_atom": 0, "magnetic_order": "none"}, "notes_on_the_results": {"notes": ["The conductivity isn't settled, since in displacements as large as thermal motion's at 300 K the cubic forces are 31.5% of the harmonic ones, and we trust force constants of the lattice at rest only up to 30%. Its phonons' widths are on average 4.3% of their frequencies. The fitted force constants give no imaginary phonon.", "The solution itself came to 3.07 W/(m K), as a mean over directions. That and the figures below may be far off, and count as no values. In our tests, crystals that were too anharmonic mostly came out at 0.4 to 0.9 times their measured conductivities, but CuI at 4 times. The force constants were fitted to the forces in 72 randomly displaced supercells, with Born charges found by perturbation theory with r²SCAN.", "The heat capacity is 1.16 MJ/(m³ K). In displacements as large as classical thermal motion's, the cubic forces are 31% of the harmonic ones. The strongest bonds set that figure, which says little of a loosely held atom. Over all the modes, most of which carry little heat, the phonons' widths are on average 4.3% of their frequencies, and would be 1.9% without four-phonon scattering. Four-phonon collisions make 23% of the scattering of those that carry the heat.", "Half of the heat is carried by phonons below 45 cm⁻¹, and nine tenths below 77, in a spectrum that reaches 179 and whose widest gap runs from 103 to 115. Half is carried by free paths of over 14 nm, in modes that hold 8.1% of the heat capacity. Half is carried by phonons that are faster than 1.9 km/s, and half by those that live longer than 6.5 ps. These medians follow whichever modes still carry the heat, so more scattering can raise them.", "By frequency, in steps of 10 cm⁻¹ from zero, the shares of the heat are 3, 11, 9, 16, 21, 18, 10, 5 and 5%, with 4% above 90. By branch, counted from the lowest at each wavevector, they are 42, 34, 21, 1, 1 and 1%.", "These are the 8 modes with the largest shares of the heat on this mesh of 9,261 wavevectors, each with its number of equivalent wavevectors, its frequency, speed and lifetime, and their joint share: branch 3 at q = (1/21, 1/21, 1/21), ×8, 12 cm⁻¹, 2.9 km/s, 160 ps, 4.1%; branch 2 at q = (1/7, 1/21, 1/21), ×24, 14 cm⁻¹, 2.5 km/s, 24 ps, 1.0%; branch 1 at q = (2/21, 2/21, 0), ×12, 9 cm⁻¹, 1.2 km/s, 150 ps, 0.9%; branch 1 at q = (5/21, 1/7, 1/21), ×48, 20 cm⁻¹, 2.1 km/s, 17 ps, 0.8%; branch 1 at q = (4/21, 2/21, 0), ×24, 13 cm⁻¹, 1.2 km/s, 90 ps, 0.8%; branch 3 at q = (2/21, 2/21, 2/21), ×8, 24 cm⁻¹, 2.9 km/s, 42 ps, 0.8%; branch 1 at q = (2/21, 0, 0), ×6, 6 cm⁻¹, 1.2 km/s, 220 ps, 0.7%; branch 2 at q = (2/21, 0, 0), ×6, 6 cm⁻¹, 1.2 km/s, 220 ps, 0.7%. The modes nearest Γ also stand for the longer waves that the mesh misses, so their shares, and those of the lowest frequencies, depend on the mesh. The four-phonon rates are sampled at random, so the lifetime and share of a mode that is scattered mostly that way can be far off.", "It would be 37% higher without four-phonon scattering, 1% higher with one isotope of each element, and 2% lower by relaxation times, which treat every collision as resisting the flow. Tunnelling between modes gives 2% of it, or 0.06 W/(m K), which is left out of the shares of the heat above. Our own correction for the longest sound waves, which phono3py's mesh samples poorly, gives 3% of the conductivity. In grains of 100 nm, whose walls scatter every phonon, it is 2.51 W/(m K), or 82% as much. Of the heat in those grains, tunnelling aside, half is carried below 49 cm⁻¹ and nine tenths below 79, and the lowest three branches carry 97%.", "By the fitted force constants, the lowest optical mode at Γ is 126 cm⁻¹, with 71% of its kinetic energy on Cl and 29% on Rb; and the lowest mode of the waves that double the cell, at X, is 37 cm⁻¹, moving the atoms mostly across the wavevector, with 72% of its kinetic energy on Rb and 28% on Cl. Under 40 cm⁻¹ the fit can be off by tens of cm⁻¹, and can hide a weak instability.", "At 300 K its phonons are strongly damped. Heat then also shifts their frequencies, which is left out, and can change the value by a third or more.", "A separate calculation of its harmonic spectrum, by frozen waves, found no imaginary mode at its own wavevectors."]}, "run_times": {"this_property": ["Drawing of randomly displaced supercells: 1 s on 4 vCPUs (Intel Xeon).", "r²SCAN+rVV10 single point, 60 runs: from 7 s (18 atoms, 3 k-points) to 22 s (32 atoms, 4 k-points) on 4 vCPUs (AMD EPYC), summing to 14 min.", "r²SCAN+rVV10 single point, 16 runs: from 8 s (28 atoms, 2×2×2 k-mesh) to 14 s (30 atoms, 2×2×2 k-mesh) on 16 vCPUs (AMD EPYC), summing to 2.9 min.", "r²SCAN DFPT permittivity and Born charges with their ground state (2 atoms, 5×5×5 k-mesh, further k-points of its own for the field's response): 8 s on 4 vCPUs (AMD EPYC).", "phono3py and FourPhonon, phonon Boltzmann transport with three-phonon scattering and randomly sampled four-phonon processes, after a fit of force constants to given forces (2 atoms, 9,261 three-phonon q-points): 86 s on 16 vCPUs (AMD EPYC).", "Together these used 2.1 vCPU-hours."]}}